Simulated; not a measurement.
{"formula": "Cu3Sn", "space_group": "Cmcm", "property": "surface energy and work function", "of": {"face": "(0 1 0)", "termination": "Sn, with Cu at 0.24 Å, 2 Cu at 0.92 Å, 2 Cu at 2.39 Å, Cu at 3.08 Å, Sn at 3.30 Å, Sn at 4.79 Å, Cu at 5.05 Å, 2 Cu at 5.70 Å, 2 Cu at 7.19 Å and Cu at 7.91 Å beneath it as cut"}, "method": {"name": "r²SCAN on a slab", "program": "dft", "known_error": "In our r²SCAN tests, work functions were 0.2 eV too low on average and up to 0.7 (37 faces of 16 crystals), and five elements' mean surface energies within 21% of measurement; compounds' are untested."}, "notes": ["The surface stress is rough: in our test on one face of a metal, it went from 0.8 to 1.9 N/m with the mesh and the thickness.", "The cut breaks 34.1 Cu–Sn (2.74 to 2.75 Å) and 17.0 Cu–Cu (2.98 Å) bonds per nm², for the two new faces together.", "The slab is bare and stoichiometric. A learned potential (PET-OMat) chose its cut and starting positions, from which r²SCAN relaxed it. A reconstruction may have been missed, and no other thickness was tried.", "The values leave out spin–orbit coupling.", "The remaining notes are on the crystal's structure and ground state.", "r²SCAN puts grey tin, the reference for Sn, about 0.1 eV per atom too far below white tin, the metal (against the real difference in Mehl et al., arXiv:2010.07168). So a metal's formation energy can be about 0.1 eV too high for each Sn atom, as our fit to measured intermetallics also finds, with a wide scatter. That changes its energy above the hull only where elemental Sn is a competing phase."], "values": {"surface_energy_J_per_m2": 0.9, "work_function_eV": 4.55, "tensile_surface_stress_averaged_over_directions_N_per_m": 2.3, "outer_atoms_move_out_from_slab_middle_A": {"Sn": 0.05}}, "structure": {"cell": {"a": 5.496, "b": 47.866, "c": 4.269}, "sites": [["Cu", "4c", 0, 0.0301, 0.25], ["Cu", "4c", 0, 0.1291, 0.25], ["Cu", "4c", 0, 0.2295, 0.25], ["Cu", "4c", 0, 0.3298, 0.25], ["Cu", "4c", 0, 0.4306, 0.25], ["Cu", "8g", 0.2366, 0.9843, 0.25], ["Cu", "8g", 0.2429, 0.5843, 0.25], ["Cu", "8g", 0.2451, 0.6845, 0.25], ["Cu", "8g", 0.2464, 0.7846, 0.25], ["Cu", "8g", 0.2486, 0.8845, 0.25], ["Sn", "4c", 0, 0.534, 0.25], ["Sn", "4c", 0, 0.6345, 0.25], ["Sn", "4c", 0, 0.7346, 0.25], ["Sn", "4c", 0, 0.8344, 0.25], ["Sn", "4c", 0, 0.9335, 0.25]], "relaxed_in": "r²SCAN", "starting_structure": "a measured one from the Crystallography Open Database", "slab": {"atoms": 40, "thickness_A": 23.9, "surface_cell": {"a": 4.27, "b": 5.5, "gamma": 90.0}}}, "ground_state": {"method": "r²SCAN", "program": "dft", "energy_above_hull_meV_per_atom": 31, "magnetic_order": "none"}, "run_times": {"this_property": ["The learned potential PET-OMat, first guess at the structure, which DFT may not use (40 atoms): 8 s on 4 vCPUs (AMD EPYC).", "The learned potential PET-OMat, screening and relaxations of candidate slabs, 3 runs (at most 112 atoms): from 98 s to 3.0 min (both of those: 1 face) on 16 vCPUs, summing to 6.7 min.", "r²SCAN relaxation in a fixed cell, 5 runs (cell with vacuum): from 4.0 min (40 atoms, 63 k-points, 4 steps) to 1.9 h (80 atoms, 18 k-points, 4 steps) on 16 vCPUs, summing to 4.5 h.", "r²SCAN single point, 8 runs: from 1.8 min (40 atoms, 130 k-points, cell with vacuum) to 42 min (80 atoms, 39 k-points, cell with vacuum) on 16 vCPUs, summing to 2.3 h.", "Together these used 110 vCPU-hours.", "These runs were for 5 cuts of its faces together."]}}